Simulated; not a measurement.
{"formula": "CsSH", "space_group": "I4/m", "property": "surface energy and band edges", "of": {"face": "(2 1 1)", "termination": "H, with Cs2S2 at 1.14 Å beneath it as cut"}, "method": {"name": "r²SCAN+rVV10 on a slab, with HSE06 for the band edges that are marked so", "program": "our DFT code", "known_error": "In our tests on ten faces, ionisation energies were on average 0.4 eV off in HSE06 and 0.8 in r²SCAN, and up to 1.1 and 1.7 too low (MgO), and seven faces' affinities 0.3 and 0.4 eV off on average, and up to 0.9 and 1.2; the surface energy is untested."}, "notes": ["The cut isn't flat, but goes round some atoms.", "The cut breaks 17.9 Cs–S (3.62 to 3.73 Å) bonds per nm², for the two new faces together.", "The slab is bare and stoichiometric. A learned potential (PET-OMat) chose its cut and starting positions, from which r²SCAN+rVV10 relaxed it, with its middle held. A reconstruction may have been missed.", "The remaining notes are on the crystal's structure and ground state.", "The gap in r²SCAN+rVV10 is typically 20 to 30% too narrow, by our tests."], "caution": "The crystal's structure or ground state is in some doubt; see the notes after the results.", "structure": {"cell": {"a": 8.164, "c": 9.072}, "sites": [["Cs", "4d", 0, 0.5, 0.25], ["Cs", "4e", 0, 0, 0.2317], ["H", "8h", 0.2592, 0.418, 0], ["S", "8h", 0.2519, 0.7415, 0]], "relaxed_in": "r²SCAN+rVV10", "starting_structure": "a calculated one from the Materials Project", "slab": {"atoms": 72, "thickness_A": 20.3, "surface_cell": {"a": 7.34, "b": 12.2, "gamma": 85.0}}}, "values": {"surface_energy_J_per_m2": 0.27, "ionisation_energy_eV": 4.64, "electron_affinity_eV": 0.84, "ionisation_energy_hse06_eV": 5.1, "electron_affinity_hse06_eV": 0.54, "gap_at_face_eV": 3.81, "tensile_surface_stress_averaged_over_directions_N_per_m": 0.2, "outer_atoms_move_out_from_slab_middle_A": {"H": 0.1}}, "ground_state": {"method": "r²SCAN+rVV10", "program": "our DFT code", "energy_above_hull_meV_per_atom": 0, "magnetic_order": "none"}, "notes_on_the_results": {"notes": ["Another cut of this face gives 0.27 J/m².", "The remaining notes are on the crystal's structure and ground state.", "Only estimates put some other structures of this formula higher, so one may still be lower. They rest partly on a stored DFT result in VASP's r²SCAN, shifted by a fit to the scale of our DFT code's r²SCAN+rVV10, and partly on a structure that a learned potential relaxed, and DFT didn't."]}, "run_times": {"this_property": ["The learned potential PET-OMat, first guess at the structure, which DFT may not use (12 atoms): 9 s on 4 vCPUs (AMD EPYC).", "The learned potential PET-OMat, screening and relaxations of candidate slabs, 3 runs (at most 128 atoms): from 52 s (1 face) to 10 min (12 faces) on 16 vCPUs (AMD EPYC), summing to 13 min.", "Our DFT code, r²SCAN+rVV10 relaxation in a fixed cell, 12 runs (cell with vacuum): from 15 s (24 atoms, 9 k-points, 4 steps) to 48 s (72 atoms, 6 k-points, 5 steps) on 16 vCPUs, summing to 5.1 min.", "Our DFT code, r²SCAN+rVV10 single point, 15 runs (cell with vacuum): from 8 s (24 atoms, 9 k-points) to 32 s (72 atoms, 6 k-points) on 16 vCPUs (AMD EPYC), summing to 3.5 min.", "Our DFT code, r²SCAN+rVV10 single point, 7 runs: from 6 s (12 atoms, 45 k-points) to 25 s (24 atoms, 4 k-points, cell with vacuum) on 4 vCPUs, summing to 1.7 min.", "Our DFT code, r²SCAN+rVV10 single point with band energies, 6 runs (cell with vacuum): from 30 s (36 atoms, 9 k-points, bands at 13 k-points) to 76 s (72 atoms, 6 k-points, bands at 17 k-points) on 16 vCPUs (AMD EPYC), summing to 4.5 min.", "Our DFT code, r²SCAN+rVV10 single point with band energies, 2 runs (12 atoms, bands at 1 k-point): 4 s (16 k-points) and 4 s (3×3×3 k-mesh) on 4 vCPUs (AMD EPYC).", "Our DFT code, HSE06 single point, 7 runs: from 8 s (12 atoms, 16 k-points) to 34 s (24 atoms, 4 k-points, cell with vacuum) on 16 vCPUs (AMD EPYC), summing to 2.8 min.", "Together these used 7.7 vCPU-hours.", "These runs were for 6 cuts of its faces together."]}}